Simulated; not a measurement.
{"formula": "GdGaO3", "space_group": "Pnma", "property": "magnetic ordering temperature, exchange couplings and magnons", "method": {"name": "r²SCAN fit to collinear orders' energies, with a classical Monte Carlo", "program": "The DFT code and UppASD 6.0.2", "known_error": "Our tests had too few crystals with such spins to give its error."}, "notes": ["The couplings are from the energies of collinear orders, with the relaxed crystal held. 15 runs were made, in cells of up to 40 atoms. The k-meshes have 18 to 36 points.", "The magnons are from linear spin-wave theory without anisotropy.", "The Curie–Weiss temperature is much rougher than an ordering temperature, and can have the wrong sign where couplings compete.", "A coupling's neighbours are the number of such pairs that an atom of its first site has, on average.", "With the same couplings, quantum spins S would have mean-field and Curie–Weiss temperatures (S + 1)/S times as large as these classical ones.", "The model leaves out the spins' dipolar energy, which matters where they order at a few kelvin.", "The remaining notes are on the crystal's structure and ground state.", "The gap in r²SCAN is typically 20 to 30% too narrow, by our tests.", "r²SCAN can choose the wrong magnetic order, or give one to a crystal that really has none."], "caution": "The crystal's structure or ground state is in some doubt; see the notes after the results.", "values": {"neel_temperature_K": 4.9, "mean_field_temperature_K": 6.9, "curie_weiss_temperature_K": -6.7, "model_keeps_the_order": true, "magnon_bandwidth_meV": 0.55, "fastest_magnon_speed_km_per_s": 0.17, "mean_spins_with_what_they_induce_μB": {"Gd": 7.0}, "chief_couplings": [{"pair": "Gd–Gd", "distance_Å": 3.73, "neighbours": 2, "spins": "opposed", "J_meV": -0.39}, {"pair": "Gd–Gd", "distance_Å": 3.87, "neighbours": 2, "spins": "opposed", "J_meV": -0.34}, {"pair": "Gd–Gd", "distance_Å": 3.96, "neighbours": 2, "spins": "opposed", "J_meV": -0.14}, {"pair": "Gd–Gd", "distance_Å": 5.1, "neighbours": 4, "spins": "parallel", "J_meV": -0.03}, {"pair": "Gd–Gd", "distance_Å": 5.32, "neighbours": 2, "spins": "parallel", "J_meV": 0.04}, {"pair": "Gd–Gd", "distance_Å": 5.54, "neighbours": 2, "spins": "parallel", "J_meV": 0.02}, {"pair": "Gd–Gd", "distance_Å": 5.78, "neighbours": 4, "spins": "parallel", "J_meV": 0.01}]}, "structure": {"cell": {"a": 5.539, "b": 7.613, "c": 5.322}, "sites": [["Gd", "4c", 0.0604, 0.25, 0.4845], ["Ga", "4a", 0, 0, 0], ["O", "4c", 0.4715, 0.25, 0.5965], ["O", "8d", 0.2009, 0.5502, 0.7005]], "relaxed_in": "r²SCAN", "starting_structure": "a calculated one from the Materials Project"}, "ground_state": {"method": "r²SCAN", "program": "dft", "energy_above_hull_meV_per_atom": 24, "magnetic_order": "antiferromagnetic"}, "notes_on_the_results": {"notes": ["They are fitted to E = −Σ J e·e over pairs of unit vectors, so a positive J favours parallel spins. There are 7 couplings, out to 5.8 Å, which take in those of longer bonds. The fit misses the energies by 0.01 meV per spin, where those energies span 1.8 meV per spin.", "All of one atom's couplings add up to: Gd +1.79 meV. In such a sum each counts as positive where it favours this order. In the model, parallel spins lie 1.8 meV per spin above this order, with the structure held.", "In the model this order is stable against every small turn, so no spiral, canting or other order lies lower.", "The remaining notes are on the crystal's structure and ground state.", "Learned potentials relaxed some other structures of this formula and put them higher, and DFT didn't calculate them, so one may still be lower."]}, "run_times": {"this_property": ["r²SCAN single point, 5 runs (spin-polarised): from 24 s (20 atoms, 36 k-points) to 75 s (40 atoms, 18 k-points) on 4 vCPUs (AMD EPYC), summing to 4.0 min.", "r²SCAN single point, 10 runs (40 atoms, spin-polarised): from 20 s (3×3×3 k-mesh) to 84 s (24 k-points) on 16 vCPUs, summing to 6.0 min.", "UppASD, classical Heisenberg Monte Carlo temperature scan with the model's ground state and spin waves (4 spins and 36 couplings per cell, supercells of some thousands of spins): 24 s on 16 vCPUs (AMD EPYC).", "Together these used 2.0 vCPU-hours."]}}